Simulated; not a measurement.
{"formula": "Cs2PbPdCl6", "space_group": "Fm-3m", "property": "effective masses", "method": {"name": "r²SCAN+rVV10 without spin–orbit coupling or phonons, as the bare bands' conductivity masses, averaged over each edge's carriers at 300 K", "program": "The DFT code and BoltzTraP2 26.3.1", "known_error": "We have no test on magnets, whose masses depend strongly on the functional."}, "notes": ["The distance to the next band is the least at one k-point, among the states within 0.1 eV of the edge.", "The masses are averaged over magnetic domains.", "Spin–orbit coupling on its heavy atoms can change the masses markedly.", "The moments are held in their order, which a real crystal may have lost at 300 K. Another order, even of nearly the same energy, can halve or double a heavy mass.", "The remaining notes are on the crystal's structure and ground state.", "Without a U, the gap in r²SCAN+rVV10 of a compound with moments on an open d shell can be several times too narrow.", "r²SCAN+rVV10 can choose the wrong magnetic order, or give one to a crystal that really has none."], "caution": "Some of these results are doubtful; see the notes after them.", "values": {"electron_mass_mₑ": 2.3, "electron_density_of_states_mass_mₑ": 7.1, "effective_density_of_conduction_states_at_300_K_per_cm3": 4.7e+20, "distance_to_the_next_conduction_band_of_its_spin_eV": 0.0, "hole_mass_mₑ": 0.3, "hole_density_of_states_mass_mₑ": 0.67, "effective_density_of_valence_states_at_300_K_per_cm3": 1.4e+19, "distance_to_the_next_valence_band_of_its_spin_eV": 0.58}, "structure": {"cell": {"a": 10.586}, "sites": [["Cs", "8c", 0.25, 0.25, 0.25], ["Pb", "4a", 0, 0, 0], ["Pd", "4b", 0.5, 0.5, 0.5], ["Cl", "24e", 0.2636, 0, 0]], "relaxed_in": "r²SCAN+rVV10", "starting_structure": "a calculated one from the Open Quantum Materials Database"}, "ground_state": {"method": "r²SCAN+rVV10", "program": "dft", "energy_above_hull_meV_per_atom": 24, "magnetic_order": "antiferromagnetic"}, "notes_on_the_results": {"notes": ["Two bands of one spin meet at the conduction bottom, to within 5 meV.", "The gap of these bands, 0.70 eV, is well under HSE06's, 1.55, so a light band's mass is probably too light.", "The magnetic cell is twice as large as the crystal's primitive cell. That folds the bands, so the next band can be the same one, brought from another wavevector."]}, "run_times": {"this_property": ["r²SCAN+rVV10 single point with band energies, 6 runs (20 atoms, 64 k-points, spin-polarised): from 25 s (bands at 16 k-points) to 2.9 min (bands at 320 k-points) on 16 vCPUs (Intel Xeon), summing to 9.8 min.", "BoltzTraP2, band interpolation and Boltzmann transport (20 atoms, 6 bands, 620 irreducible k-points): 8 s on 4 vCPUs (AMD EPYC).", "Together these used 2.6 vCPU-hours."]}}